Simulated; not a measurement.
{"formula": "Y3Cu6Ga5", "space_group": "Immm", "property": "electric field gradients and quadrupole couplings", "method": {"name": "r²SCAN", "program": "dft", "known_error": "In our tests on 74 crystals, 83 quadrupole couplings of various elements lay typically 10% from the measured ones, and within 25% four times in five, though small ones can be far off."}, "notes": ["The gradients are for atoms at rest. Vzz is the tensor's principal value of largest size. A coupling is the size of eQVzz/h, for the isotope's tabulated quadrupole moment Q (Stone, IAEA, INDC(NDS)-0833, 2021). A site's number counts its element's sites in the structure's order."], "caution": "Some of these results are doubtful; see the notes after them.", "values": {"sites": {"Y1": {"Vzz_1e21_V_per_m2": -6.13, "asymmetry": 0.42}, "Y2": {"Vzz_1e21_V_per_m2": 2.92, "asymmetry": 0.15}, "Cu1": {"Vzz_1e21_V_per_m2": 2.9, "asymmetry": 0.24, "Vzz_axis": "along b", "isotope": "63Cu", "quadrupole_coupling_size_MHz": 15.4, "highest_NQR_line_MHz": 7.79}, "Cu2": {"Vzz_1e21_V_per_m2": 2.9, "asymmetry": 0.83, "Vzz_axis": "at 73° to its shortest bond (to Ga)", "isotope": "63Cu", "quadrupole_coupling_size_MHz": 15.4, "highest_NQR_line_MHz": 8.57}, "Ga1": {"Vzz_1e21_V_per_m2": -2.62, "asymmetry": 0.3, "isotope": "69Ga", "quadrupole_coupling_size_MHz": 10.8, "highest_NQR_line_MHz": 5.5}, "Ga2": {"Vzz_1e21_V_per_m2": 5.6, "asymmetry": 0.27, "isotope": "69Ga", "quadrupole_coupling_size_MHz": 23.1, "highest_NQR_line_MHz": 11.7}}}, "structure": {"cell": {"a": 4.255, "b": 8.633, "c": 12.55}, "sites": [["Y", "2a", 0, 0, 0], ["Y", "4i", 0, 0, 0.3006], ["Cu", "4h", 0, 0.1866, 0.5], ["Cu", "8l", 0, 0.281, 0.1313], ["Ga", "2d", 0.5, 0, 0.5], ["Ga", "8l", 0, 0.3536, 0.3392]], "relaxed_in": "r²SCAN", "starting_structure": "a guess, made by putting other elements into another crystal's structure, and relaxing or resizing it with learned potentials"}, "ground_state": {"method": "r²SCAN", "program": "dft", "energy_above_hull_meV_per_atom": 10, "magnetic_order": "none"}, "notes_on_the_results": {"notes": ["By Löwdin's projections, Cu1's d orbitals hold 9.71 electrons, and dxy + dx²−y² − (dxz + dyz)/2 − dz² is +0.01, with z along the axis of Vzz; Cu2's d orbitals hold 9.70 electrons, and dxy + dx²−y² − (dxz + dyz)/2 − dz² is 0.00, with z along the axis of Vzz. These counts move charge from anions to cations, so they compare only between sites with like neighbours, and to about 0.03 electron. A positive imbalance makes Vzz more positive, but uneven p orbitals, which aren't counted, often outweigh it.", "At Y1, Y2, Ga1 and Ga2, a coarser mesh of k-points may change the gradient by up to a quarter, or by 0.04 × 10²¹ V/m² where it is small.", "Where the asymmetry is near 1, Vzz's sign and axis say little."]}, "run_times": {"this_property": ["r²SCAN single point with electric field gradients, 2 runs (14 atoms): 16 s (400 k-points) and 43 s (864 k-points) on 16 vCPUs (AMD EPYC).", "r²SCAN single point (14 atoms, 400 k-points): 22 s on 16 vCPUs (AMD EPYC).", "Together these used 22 vCPU-minutes."]}}